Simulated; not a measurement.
{"formula": "MgCoTeO6", "space_group": "P-31c", "property": "phonon spectrum", "method": {"name": "harmonic phonons by finite displacements in r²SCAN+U", "program": "The DFT code for the forces and phonopy 4.13 for the interpolation, with our own scripts for the force constants and sums", "known_error": "In our tests of r²SCAN on magnetic insulators, mostly with a U, the highest optical frequency at Γ, without any longitudinal shift, was typically 1% from the measured one and at worst 35% (17 crystals), and the entropy, which lacks the spins' part, up to 22% too low (4)."}, "notes": ["The force constants are from frozen waves at 6 distinct wavevectors, on a superlattice that is at least 9 Å across.", "Its magnetic state has less symmetry than its space group, as has any distortion that comes with it, which can split modes, and where it makes two kinds of one named point, the softer is listed.", "The LO–TO splitting is from Born charges and ε∞ found by perturbation theory with PBEsol+U, on the crystal as relaxed in PBEsol+U, with a U of 3.32 eV on Co, so the longitudinal modes and the highest frequency are less sure than the rest.", "The optical frequencies at Γ are without the shift of the longitudinal modes.", "On a superlattice under 10 Å across the displacements may be off by 5% or more, since it has few of the long waves on which they rest.", "The sums over the modes are given whether or not the crystal survives to each temperature, and leave out anharmonicity, thermal expansion and the spins' part.", "An instability between the calculated wavevectors could be missed, as could a weak one to a uniform strain.", "The Debye temperature is that of a Debye spectrum with the same mean frequency, and can lie far from the usual one, which rests on the sound waves.", "The dispersion's lines are in the reciprocal axes of the conventional cell, and run from Γ up to the wave that doubles the primitive cell. A point with * is interpolated, which is least sure for the lowest branches, and can make a real mode imaginary. At ζ = 0 the longitudinal modes have their shift for that direction. On a superlattice under 10 Å across, a low mode with * can be off by half or more, as one was in our test of HfVGe. The moments make some equivalent directions unlike. Each line is only one of those, and its indices don't say which.", "The values leave out spin–orbit coupling.", "The remaining notes are on the crystal's structure and ground state.", "In our tests on oxides, the gap in r²SCAN with a U missed measured ones by 0.5 eV on average, and was about as often too wide as too narrow.", "r²SCAN+U can choose the wrong magnetic order, or give one to a crystal that really has none."], "values": {"has_imaginary_modes": false, "highest_frequency_cm-1": 729, "optical_frequencies_at_gamma_cm-1": [87, 87, 137, 203, 208, 224, 227, 240, 241, 255, 270, 270, 278, 279, 323, 325, 330, 338, 340, 352, 353, 403, 404, 404, 416, 416, 424, 448, 451, 465, 467, 536, 536, 538, 538, 568, 574, 610, 618, 622, 622, 628, 628, 641, 696, 696, 706, 706, 708, 709, 712], "highest_longitudinal_frequency_at_gamma_cm-1": 726, "frequencies_at_zone_boundary_cm-1": {"A": [59, 59, 59, 59, 95, 95, 208, 208, 240, 240, 242, 242, 265, 265, 265, 265, 307, 307, 345, 345, 347, 347, 348, 348, 411, 411, 411, 411, 415, 415, 456, 456, 459, 459, 538, 538, 538, 538, 575, 575, 615, 615, 624, 624, 624, 624, 701, 701, 701, 701, 708, 708, 710, 710], "M": [111, 114, 120, 129, 158, 168, 187, 204, 222, 230, 249, 254, 259, 260, 260, 268, 282, 290, 290, 304, 326, 327, 334, 341, 352, 380, 392, 395, 416, 430, 496, 499, 500, 505, 518, 520, 555, 556, 559, 570, 630, 633, 642, 647, 647, 653, 659, 660, 700, 701, 704, 712, 716, 724], "L": [117, 117, 121, 121, 160, 160, 197, 197, 228, 228, 246, 246, 260, 260, 265, 265, 290, 290, 298, 298, 328, 328, 340, 340, 361, 361, 393, 393, 423, 423, 497, 497, 507, 507, 520, 520, 559, 559, 561, 561, 632, 632, 634, 634, 648, 648, 671, 671, 701, 701, 704, 704, 720, 720]}, "dispersion_cm-1": {"(ζ, 0, 0)": {"ζ = 0": [0, 0, 0, 87, 87, 137, 203, 208, 225, 227, 241, 241, 255, 270, 278, 278, 279, 323, 325, 330, 339, 347, 352, 353, 403, 404, 404, 416, 416, 424, 450, 465, 467, 502, 536, 536, 538, 568, 574, 606, 610, 618, 621, 622, 628, 641, 654, 696, 696, 706, 708, 709, 712, 726], "ζ = 1/4*": [67, 79, 103, 120, 140, 141, 190, 192, 235, 238, 239, 242, 252, 258, 260, 282, 283, 294, 304, 312, 334, 342, 358, 359, 370, 383, 395, 405, 422, 431, 475, 483, 489, 501, 528, 537, 546, 561, 565, 582, 624, 627, 635, 635, 641, 642, 656, 684, 699, 700, 704, 707, 715, 726], "ζ = 1/2": [111, 114, 120, 129, 158, 168, 187, 204, 222, 230, 249, 254, 259, 260, 260, 268, 282, 290, 290, 304, 326, 327, 334, 341, 352, 380, 392, 395, 416, 430, 496, 499, 500, 505, 518, 520, 555, 556, 559, 570, 630, 633, 642, 647, 647, 653, 659, 660, 700, 701, 704, 712, 716, 724]}, "(ζ, ζ, 0)": {"ζ = 0": [0, 0, 0, 87, 87, 137, 203, 208, 224, 227, 241, 242, 255, 270, 278, 278, 279, 323, 325, 330, 339, 348, 352, 353, 403, 404, 404, 416, 416, 424, 449, 465, 467, 503, 536, 536, 538, 568, 574, 606, 610, 618, 621, 622, 628, 641, 654, 696, 696, 706, 708, 709, 712, 726], "ζ = 1/3*": [128, 128, 130, 140, 165, 165, 186, 186, 230, 230, 231, 252, 256, 259, 259, 259, 274, 275, 325, 325, 339, 339, 353, 353, 355, 356, 367, 367, 410, 421, 495, 496, 505, 505, 521, 529, 552, 552, 559, 559, 634, 634, 643, 643, 651, 652, 655, 669, 703, 703, 707, 707, 718, 721], "ζ = 1/2": [111, 114, 120, 129, 158, 168, 187, 204, 222, 230, 249, 254, 259, 260, 260, 268, 282, 290, 290, 304, 326, 327, 334, 341, 352, 380, 392, 395, 416, 430, 496, 499, 500, 505, 518, 520, 555, 556, 559, 570, 630, 633, 642, 647, 647, 653, 659, 660, 700, 701, 704, 712, 716, 724]}, "(0, 0, ζ)": {"ζ = 0": [0, 0, 0, 87, 87, 137, 209, 209, 224, 227, 241, 241, 270, 270, 278, 279, 288, 325, 330, 338, 340, 346, 352, 353, 403, 404, 404, 416, 416, 424, 448, 451, 465, 467, 536, 536, 538, 538, 568, 585, 610, 618, 621, 622, 628, 628, 687, 696, 696, 706, 706, 708, 709, 712], "ζ = 1/4*": [31, 31, 52, 79, 79, 126, 208, 208, 229, 232, 243, 243, 268, 268, 271, 273, 294, 319, 336, 341, 342, 346, 351, 352, 406, 406, 407, 415, 415, 421, 450, 453, 462, 465, 536, 537, 538, 539, 570, 582, 612, 618, 622, 622, 626, 626, 695, 698, 698, 704, 705, 708, 709, 714], "ζ = 1/2": [59, 59, 59, 59, 95, 95, 208, 208, 240, 240, 242, 242, 265, 265, 265, 265, 307, 307, 345, 345, 347, 347, 348, 348, 411, 411, 411, 411, 415, 415, 456, 456, 459, 459, 538, 538, 538, 538, 575, 575, 615, 615, 624, 624, 624, 624, 701, 701, 701, 701, 708, 708, 710, 710]}}, "density_of_states": {"bin_width_cm-1": 40, "percent_of_modes": [0, 1, 5, 3, 6, 5, 10, 7, 8, 6, 5, 1, 6, 7, 4, 7, 7, 10, 2]}, "mean_frequency_cm-1": 421, "mean_frequency_by_element_cm-1": {"Mg": 267, "Co": 347, "Te": 243, "O": 488}, "debye_temperature_of_the_mean_frequency_K": 807, "widest_gap_cm-1": 16, "branch_groups": [{"branches": 8, "range_cm-1": [0, 209], "kinetic_energy_percent": {"Te": 47, "O": 26, "Co": 21}}, {"branches": 22, "range_cm-1": [218, 432], "kinetic_energy_percent": {"O": 56, "Mg": 25, "Co": 13}}, {"branches": 4, "range_cm-1": [448, 510], "kinetic_energy_percent": {"O": 92}}, {"branches": 20, "range_cm-1": [518, 729], "kinetic_energy_percent": {"O": 90}}], "zero_point_energy_meV_per_atom": 78.3, "vibrational_free_energy_meV_per_atom": {"50 K": 78, "100 K": 77, "200 K": 71, "298 K": 59, "600 K": -12, "1000 K": -160}, "vibrational_entropy_J_per_K_mol_atoms": {"50 K": 0.6, "100 K": 2.7, "200 K": 8.9, "298 K": 15.0, "600 K": 29.3, "1000 K": 41.3}, "isochoric_heat_capacity_J_per_K_mol_atoms": {"50 K": 1.5, "100 K": 5.4, "200 K": 12.9, "298 K": 17.6, "600 K": 22.6, "1000 K": 24.1}, "isochoric_specific_heat_at_298_K_J_per_g_K": 0.516, "mean_on_site_force_constant_N_per_m": {"Mg": 109, "Co": 522, "Te": 687, "O": 253}, "rms_displacement_along_one_axis_at_298_K_Å": {"Mg": 0.077, "Co": 0.057, "Te": 0.056, "O": 0.072}, "rms_displacement_along_one_axis_at_0_K_Å": {"Mg": 0.053, "Co": 0.034, "Te": 0.029, "O": 0.052}, "rms_displacement_by_axis_at_298_K_Å": {"Mg": {"c": 0.076, "perpendicular to c": 0.078}, "Co": {"c": 0.063, "perpendicular to c": 0.054}, "Te": {"c": 0.063, "perpendicular to c": 0.052}, "O": {"c": 0.075, "perpendicular to c": 0.07}}}, "structure": {"cell": {"a": 4.929, "c": 9.02}, "sites": [["Mg", "2b", 0, 0, 0], ["Co", "2c", "1/3", "2/3", 0.25], ["Te", "2d", "2/3", "1/3", 0.25], ["O", "12i", 0.0084, 0.3584, 0.1358]], "relaxed_in": "r²SCAN+U (U = 2.3 eV on Co)", "starting_structure": "a calculated one from the Alexandria database"}, "ground_state": {"method": "r²SCAN+U", "program": "dft", "energy_above_hull_meV_per_atom": 46, "magnetic_order": "antiferromagnetic"}, "notes_on_the_results": {"notes": ["The zone's boundary is listed only where a wave doubles the cell. The softest mode there has 45% of its kinetic energy on Te, 31% on O and 19% on Co, and moves the atoms mostly perpendicular to c.", "The forces are those of its calculated antiferromagnetic order at 0 K."]}, "run_times": {"this_property": ["r²SCAN+U single point, 134 runs (spin-polarised): from 29 s (36 atoms, 64 k-points) to 2.2 min (72 atoms, 32 k-points) on 16 vCPUs, summing to 2.7 h.", "PBEsol+U single point, 2 runs (36 atoms, 24 k-points, spin-polarised): 20 to 27 s each on 4 vCPUs (AMD EPYC).", "PBEsol+U single point, 2 runs (36 atoms, spin-polarised): 28 s (96 k-points) and 32 s (128 k-points) on 16 vCPUs (AMD EPYC).", "PBEsol+U search for the lowest filling of the orbitals (36 atoms, 12 k-points, spin-polarised, light settings): 2.6 min on 4 vCPUs (AMD EPYC).", "PBEsol+U relaxation (36 atoms, 54 k-points, spin-polarised, 6 steps): 26 s on 16 vCPUs (AMD EPYC).", "PBEsol+U single point with band energies, 2 runs (36 atoms, 96 k-points, spin-polarised): 31 s (bands at 24 k-points) and 46 s (bands at 118 k-points) on 16 vCPUs (AMD EPYC).", "PBEsol+U DFPT permittivity and Born charges with their ground state (36 atoms, 96 k-points, further k-points of its own for the field's response, spin-polarised): 4.6 min on 16 vCPUs (AMD EPYC).", "phonopy, phonon spectrum and thermal properties from given force constants (18 atoms): 8 s on 4 vCPUs (AMD EPYC).", "phonopy, phonon density of states from given force constants (18 atoms): 5 s on 4 vCPUs (AMD EPYC).", "phonopy, phonon dispersion from given force constants (18 atoms): 2 s on 4 vCPUs (AMD EPYC).", "Together these used 45 vCPU-hours."]}}